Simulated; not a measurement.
{"formula": "Bi12GeO20", "space_group": "I23", "property": "the elastic constants, and the bulk, shear and Young's moduli, in a hybrid", "method": {"name": "small strains in a hybrid, starting from the crystal as relaxed in B3LYP", "program": "dft", "run_in": "B3LYP", "in_general": "The crystal is strained slightly along each independent direction, in the hybrid that relaxed it and its own magnetic order. Each cell's atoms are relaxed on a coarse k-mesh, and r²SCAN's change of stress on a fine one corrects for that, except in a magnetic or correlated insulator, or where a strain nearly closes r²SCAN's gap. The moduli are Hill's means at 0 K. The DFT code relaxes the crystal and each strained cell's atoms, and gives the stresses. Our own scripts combine them and fit the constants."}, "values": {"bulk_modulus_in_GPa": null, "shear_modulus_in_GPa": null, "Young's_modulus_in_GPa": null}, "structure": {"cell": {"a": 10.396}, "sites": [["Bi", "24f", 0.0185, 0.1783, 0.6827], ["Ge", "2a", 0, 0, 0], ["O", "8c", 0.0991, 0.0991, 0.0991], ["O", "8c", 0.3069, 0.3069, 0.3069], ["O", "24f", 0.0137, 0.3663, 0.2599]], "relaxed_in": "B3LYP", "starting_structure": "a measured one from the Crystallography Open Database"}, "notes_on_the_results": {"notes": ["There are no elastic constants in B3LYP. The strained cells are first relaxed in r²SCAN, from the hybrid's structure. There a strain of about 1% moves atoms by up to 0.16 Å, too far for the stresses to be taken as linear in it. So in that functional, and at that lattice, the crystal is very soft along that motion, or unstable."]}, "run_times": {"this_calculation": ["r²SCAN relaxation in a fixed cell for the elastic constants, 3 runs (33 atoms, 32 k-points): from 41 s (6 steps) to 4.3 min (17 steps) on 16 vCPUs (AMD EPYC), summing to 7.6 min."]}}